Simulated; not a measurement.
{"reaction": "Ag(NEtMe) → Ag + NEtMe", "what": "Loss of NEtMe from (ethylmethylamido)silver as a radical, in the gas", "ligands": {"NEtMe": "ethylmethylamido"}, "about": "Each species is calculated as one uncharged molecule in vacuum, in its lowest form found, whatever its form in a real solid, liquid or vapour. Molecules are chosen to fill series, and some have never been made.", "series": ["Loss of NEtMe from M(NEtMe) as a radical, in the gas", "Loss of X from AgX as a radical, in the gas"], "method": {"program": "The DFT code, in Gaussian basis sets, with all electrons and scalar relativity (X2C).", "structures": "Shapes, conformers and spins were searched with the learned potential OrbMol-v2. The lowest few of each spin were then relaxed in PBE0-D3(BJ), which also gave the harmonic vibrations. That used x2c-TZVPPall on C and H, and the energies' basis on other atoms.", "energies": "Single points on those structures, each with a search for lower electronic states, in x2c-TZVPPall (quadruple zeta from K on) with added diffuse functions, and with no counterpoise correction. Open shells are unrestricted, and so is a singlet where that lowers it. Each species has the spin that is lowest in ωB97M-V, which is the main method. ωB97M(2) is a double hybrid. Its second-order term can fail badly for a partly filled d shell, above all in the first row.", "CCSD(T)": "On restricted Hartree–Fock orbitals, in x2c-TZVPPall, plus MP2's change on going to x2c-QZVPPall with added diffuse functions. Hf to Hg instead have cc-pwCVTZ-PP and cc-pwCVQZ-PP, with core potentials. The valence is correlated, with any shells just under it, and the rest is frozen. It isn't extrapolated to a complete basis.", "thermal_terms": "An ideal gas at 1 bar, of rigid rotors with PBE0-D3(BJ)'s unscaled harmonic vibrations. The entropy of modes under about 100 cm⁻¹ is damped by Grimme's formula. Only one conformer counts, so entropies and free energies of floppy molecules are rough. All the methods share these terms, and the spin–orbit shift.", "charges_and_bond_orders": "Intrinsic charges and spin populations come from the DFT code's own form of intrinsic atomic orbitals, and bond orders are Wiberg–Mayer indices in similar orbitals.", "spin_orbit_coupling": "Its shift is that of self-consistent two-component PBE0, in a triple-zeta basis with spin–orbit core potentials on heavy atoms. A light degenerate radical has its first-order lowering instead, and a free F, Cl or Br atom has its hydride's shift plus that lowering (an atom's from the DFT code's built-in PBE atom)."}, "check_against_measurements": "This reaction counts as unchecked, as the check had too few cases like it. On 30 measured transition metals' bond enthalpies (nearly all to F, Cl or methyl, and none of them to Zr or Hf), ωB97M-V is off by a mean of 18 kJ/mol (4.8%), and passes the marks that were set beforehand.", "check_of_the_search": "Of 139 random reactions that were searched again, with 2.5 times the effort and other random starts, 0 of 263 species and 2 of 32 saddles came out over 4 kJ/mol lower. The largest fall in a barrier was 41 kJ/mol (13%). The reaction enthalpies moved by a mean of 0.1 kJ/mol (0.04%). That leaves out 1 whose repeat hadn't ended.", "products_less_reactants": {"enthalpy_at_298_K_kJ_per_mol": {"ωB97M-V": 122.7, "PBE0-D3(BJ)": 107.4, "r²SCAN-D4": 116.7, "ωB97M(2)": 125.8, "CCSD(T)": 132.1}, "agreement": "The 5 values agree on its sign. They span 25 kJ/mol, or 20% of ωB97M-V's.", "its_parts_kJ_per_mol": {"ωB97M-V electronic energy": 125.9, "spin–orbit shift": 0.6, "PBE0-D3(BJ) zero-point energy": -7.1, "heating to 298 K": 3.4}, "PBE0-D3(BJ)_entropy_at_298_K_J_per_mol_K": 130, "ωB97M-V_Gibbs_energy_at_1_bar_kJ_per_mol": {"298 K": 84, "500 K": 58, "700 K": 33}, "D3(BJ)_dispersion's_part_of_PBE0's_value_kJ_per_mol": 9.8}, "the_broken_bond_in_PBE0-D3(BJ)": {"ligand": "NEtMe", "distances_Å": {"Ag–N": 2.069}, "bond_order": 0.76, "relaxed_force_constant_N_per_m": 163, "ligand's_intrinsic_charge_e": -0.44, "ligand's_Bader_charge_e": -0.39, "electronic_energy_to_part_the_unrelaxed_fragments_kJ_per_mol": 113, "their_relaxation_afterwards_kJ_per_mol": {"the rest": 0, "the ligand": -3}}, "ceilings_on_the_rate": {"method": "A rough ceiling, as no path was searched: the equilibrium constant, times the rate at which the two products would rejoin if every collision of hard spheres 5 Å across did so, and at most kT/h. A barrier to rejoining, a change of spin or the need to line up makes the real rate lower, perhaps by powers of ten. It's the forward rate alone, in the high-pressure limit, so a small molecule at a reactor's pressure can be far slower, and a surface far faster. The rates aren't checked against measurements, and an error of 10 kJ/mol changes one 8-fold at 300 °C. The methods share their entropies, whose error can be tenfold too, and isn't in the spread.", "200 °C": {"log10_of_the_rate_per_s": {"ωB97M-V": 3.0, "PBE0-D3(BJ)": 4.7, "r²SCAN-D4": 3.6, "ωB97M(2)": 2.6, "CCSD(T)": 1.9}, "spread_across_methods_in_powers_of_ten": 2.7, "in_ωB97M-V": {"set_by": "the products' parting", "ΔH_kJ_per_mol": 123, "log10_of_the_prefactor_of_exp(−ΔH/RT)_per_s": 16.5}}, "300 °C": {"log10_of_the_rate_per_s": {"ωB97M-V": 5.3, "PBE0-D3(BJ)": 6.7, "r²SCAN-D4": 5.8, "ωB97M(2)": 5.0, "CCSD(T)": 4.4}, "spread_across_methods_in_powers_of_ten": 2.3, "in_ωB97M-V": {"set_by": "the products' parting", "ΔH_kJ_per_mol": 123, "log10_of_the_prefactor_of_exp(−ΔH/RT)_per_s": 16.5}}, "400 °C": {"log10_of_the_rate_per_s": {"ωB97M-V": 6.9, "PBE0-D3(BJ)": 8.1, "r²SCAN-D4": 7.3, "ωB97M(2)": 6.6, "CCSD(T)": 6.1}, "spread_across_methods_in_powers_of_ten": 1.9, "in_ωB97M-V": {"set_by": "the products' parting", "ΔH_kJ_per_mol": 123, "log10_of_the_prefactor_of_exp(−ΔH/RT)_per_s": 16.4}}}, "species": [{"species": "Ag(NEtMe)", "name": "(ethylmethylamido)silver", "formula": "C3H8AgN", "spin": "singlet", "spins_tried": ["singlet", "triplet"], "starts_relaxed": {"by the learned potential": 30, "by DFT, until clearly higher": 4}, "in_PBE0-D3(BJ)": {"bonds_to_the_centre": [{"ligand": "NEtMe", "count": 1, "distances_Å": {"Ag–N": 2.069}, "bond_order": 0.76, "relaxed_force_constant_N_per_m": 163, "ligand's_intrinsic_charge_e": -0.44}], "centre's_charge_e": {"intrinsic": 0.43, "Bader": 0.39}, "dipole_moment_D": 2.58, "highest_filled_level_eV": -5.12, "orbital_gap_eV": 2.81, "zero_point_energy_kJ_per_mol": 284.8, "entropy_at_298_K_J_per_mol_K": 358, "strongest_harmonic_infrared_bands_[cm⁻¹,km/mol]": [[2907, 126], [2927, 119], [2938, 104], [2967, 66], [3095, 67]], "atoms_Å": "Ag 0.000 0.000 0.000; C -2.791 -1.578 -0.227; C -2.467 -0.770 -1.463; N -1.653 0.383 -1.184; C -1.372 1.111 -2.397; H -1.885 -2.032 0.192; H -3.235 -0.942 0.541; H -3.489 -2.386 -0.455; H -3.415 -0.405 -1.897; H -2.031 -1.432 -2.234; H -0.766 1.994 -2.188; H -2.317 1.461 -2.842; H -0.859 0.523 -3.178"}}, {"species": "Ag", "name": "silver atom", "formula": "Ag", "spin": "doublet", "⟨S²⟩_in_ωB97M-V": 0.75, "in_PBE0-D3(BJ)": {"centre's_intrinsic_spin_population": 1.0, "dipole_moment_D": 0.0, "highest_filled_level_eV": -5.29, "orbital_gap_eV": 2.48, "zero_point_energy_kJ_per_mol": 0.0, "entropy_at_298_K_J_per_mol_K": 173, "atoms_Å": "Ag 0.000 0.000 0.000"}}, {"species": "NEtMe", "name": "ethylmethylaminyl radical", "formula": "C3H8N", "smiles": "CC[N]C", "spin": "doublet", "⟨S²⟩_in_ωB97M-V": 0.754}], "run_times": ["search over shapes, conformers and spins, with the learned potential OrbMol-v2, 2 runs (12 to 13 atoms): 22 to 34 s each on 4 vCPUs (AMD EPYC, Intel Xeon).", "PBE0-D3(BJ) relaxations and vibrations, in the DFT code, 3 runs (1 to 13 atoms): 11 to 456 s each on 4 vCPUs (AMD EPYC).", "single points in four functionals, with PBE0's charges and bond orders, in the DFT code, 3 runs (1 to 13 atoms): 19 to 397 s each on 4 vCPUs (AMD EPYC).", "PBE0 single points without and with spin–orbit coupling, in the DFT code, 3 runs (1 to 13 atoms): 4 to 33 s each on 4 vCPUs (AMD EPYC).", "CCSD(T) in a triple-zeta basis, and MP2 in a quadruple-zeta one, in the DFT code (13 atoms): 91 s on 16 vCPUs (AMD EPYC).", "CCSD(T) in a triple-zeta basis, and MP2 in a quadruple-zeta one, in the DFT code (1 atoms): 6 s on 4 vCPUs (AMD EPYC).", "CCSD(T) in a triple-zeta basis, and MP2 in a quadruple-zeta one, in the DFT code (12 atoms): 94 s on 8 vCPUs (AMD EPYC).", "PBE0-D3(BJ) single points of the two unrelaxed fragments, in the DFT code (1 atoms): 8 s on 4 vCPUs (AMD EPYC)."]}